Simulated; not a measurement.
{"formula": "Ce3Pt4", "space_group": "R-3", "property": "plasma frequency and Fermi velocity", "method": {"name": "r²SCAN", "program": "The DFT code and BoltzTraP2 26.3.1", "known_error": "In our tests on 28 metals, its plasma frequencies missed the measured ones by 13% in the median and were mostly too high, most of all in the magnets Fe and FeSn, at 1.7 and 2.6 times the measured."}, "notes": ["BoltzTraP2 interpolated the bands from 1136 irreducible k-points. The sums over the Fermi surface are at 300 K, without spin–orbit coupling. The plasma frequency is Drude's, unscreened. All electrons are taken to have one mean free path λ, which isn't calculated. Correlations that make electrons heavier are left out.", "These are the figures of the magnetic order that is given, and can change much with that order.", "Where Ce's 4f states lie at the Fermi level, their correlation can make the real velocity and plasma frequency far lower.", "The remaining notes are on the crystal's structure and ground state.", "r²SCAN leaves the 4f electron of trivalent Ce at the Fermi level, which can make an insulator a metal. A partly filled 4f shell has several states in r²SCAN, and a calculation can end in one that is up to 0.1 eV per atom above the lowest.", "r²SCAN can give a metal moments that are too large, or that the real one lacks, and can choose the wrong order."], "caution": "The crystal's structure or ground state is in some doubt; see the notes after the results.", "values": {"plasma_frequency_eV": 2.08, "rms_fermi_velocity_1e5_m_per_s": 1.73, "resistivity_times_mean_free_path_1e-16_ohm_m2": 25.3, "lowest_plasma_frequency_eV": 1.84, "highest_plasma_frequency_eV": 2.5, "resistivity_times_mean_free_path_along_best_axis_1e-16_ohm_m2": 19.5, "resistivity_times_mean_free_path_along_worst_axis_1e-16_ohm_m2": 29.6, "spin_polarisation_of_current_percent": -36}, "structure": {"cell": {"a": 13.697, "c": 5.741}, "sites": [["Ce", "18f", 0.0437, 0.2095, 0.241], ["Pt", "3a", 0, 0, 0], ["Pt", "3b", 0, 0, 0.5], ["Pt", "18f", 0.0565, 0.2776, 0.7212]], "relaxed_in": "r²SCAN", "starting_structure": "a calculated one from the Materials Project"}, "ground_state": {"method": "r²SCAN", "program": "dft", "energy_above_hull_meV_per_atom": 4, "magnetic_order": "ferromagnetic", "kind_of_order_is_decided_in_this_method": false}, "notes_on_the_results": {"notes": ["The plasma frequency is 1.84 eV in the ab plane and 2.50 along c, with a root mean square of 2.08.", "The resistivity times λ is 29.6 × 10⁻¹⁶ Ω m² in the ab plane and 19.5 along c, with a harmonic mean of 25.3.", "The mean plasma frequency is 1.18 eV for the majority spin and 1.71 eV for the minority spin, which add in squares. In these sums the two spins have 0.99 and 0.24 states per eV and atom, with root-mean-square velocities of 1.09 and 3.20 × 10⁵ m/s. With one relaxation time, the current's spin polarisation is 36%, in favour of the minority spin.", "The remaining notes are on the crystal's structure and ground state.", "The magnetic order is undecided, since the lowest states are too close to rank with confidence."]}, "run_times": {"this_property": ["r²SCAN single point with band energies, 11 runs (14 atoms, 320 k-points, spin-polarised): from 70 s (bands at 58 k-points) to 2.1 min (bands at 320 k-points) on 16 vCPUs (AMD EPYC), summing to 18 min.", "BoltzTraP2, band interpolation and Boltzmann transport, 4 runs (14 atoms, 21 bands): from 5 s (58 irreducible k-points) to 12 s (1,136 irreducible k-points) on 4 vCPUs (AMD EPYC), summing to 29 s.", "Together these used 4.8 vCPU-hours."]}}